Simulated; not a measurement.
{"material": "amorphous Sn₆₆Mg₂₅Si₉ oxide", "nominal_atomic_percent": {"Mg": 9.09, "O": 63.64, "Si": 3.27, "Sn": 24.0}, "how_its_cells_were_made": "The learned potential PET-MAD-S 1.6 cooled 6 melts of about 100 atoms (starting temperature 3400 to 3500 K) at 74 to 78 K/ps, with its pressure corrected to DFT's, to 45% of their starting temperature, and then to 300 K in a few ps. VASP, in r²SCAN+rVV10 without spin, then relaxed each glass's atoms and volume at 0 K. Springs kept the hot anions from pairing. So fast a quench leaves more disorder than a real glass has, and the composition may really crystallise or unmix.", "cell": "Number 5 of 6. One cell's values scatter about the glass's.", "atoms_in_the_cell": {"Mg": 9, "O": 63, "Si": 3, "Sn": 24}, "structure": {"method": "A learned potential's quench, last relaxed in r²SCAN+rVV10 by our DFT code.", "cubic_cell_side_angstrom": 10.705, "positions_angstrom": {"Mg": [[4.42, 3.98, 8.81], [0.89, 0.47, 5.85], [10.3, 0.89, 2.7], [6.11, 8.43, 10.12], [3.71, 7.01, 7.27], [6.36, 8.88, 5.81], [2.91, 3.02, 0.9], [8.51, 6.69, 4.83], [9.98, 4.49, 2.33]], "O": [[1.79, 8.21, 4.06], [10.26, 2.56, 1.63], [8.17, 4.67, 8.52], [2.22, 7.64, 9.45], [0.07, 4.61, 0.15], [0.58, 4.31, 8.11], [5.42, 4.84, 7.36], [8.41, 5.37, 3.38], [3.51, 6.26, 2.71], [7.99, 4.55, 1.06], [7.02, 7.88, 4.07], [6.99, 2.41, 6.58], [2.92, 5.29, 8.22], [7.37, 0.1, 3.21], [1.06, 0.26, 3.8], [6.94, 10.07, 8.99], [6.6, 2.72, 4.04], [0.15, 3.99, 4.03], [1.93, 7.99, 6.99], [9.87, 9.72, 1.96], [6.55, 2.51, 9.16], [0.41, 7.54, 0.48], [5.6, 4.87, 10.14], [1.03, 2.49, 5.87], [7.61, 5.58, 6.16], [4.55, 7.55, 0.42], [6.45, 1.36, 0.79], [9.47, 1.71, 4.5], [4.68, 10.11, 0.19], [9.84, 9.23, 9.21], [1.34, 2.35, 10.42], [9.41, 3.57, 6.34], [6.14, 6.26, 2.08], [10.25, 6.3, 5.82], [9.15, 0.96, 7.55], [5.23, 7.54, 8.44], [0.59, 6.09, 2.64], [4.02, 2.13, 10.18], [8.63, 7.14, 1.55], [10.51, 9.46, 6.63], [2.79, 4.9, 0.22], [4.59, 9.09, 3.16], [9.77, 8.11, 3.99], [8.05, 10.04, 5.7], [2.73, 3.42, 2.86], [4.83, 7.57, 5.67], [3.22, 2.6, 7.72], [9.29, 2.53, 9.9], [1.99, 10.17, 9.99], [2.86, 10.6, 5.58], [10.4, 6.62, 8.8], [7.55, 7.1, 9.77], [1.36, 0.4, 7.77], [7.81, 7.93, 7.11], [6.89, 9.14, 1.25], [5.68, 0.14, 5.54], [2.13, 9.27, 1.83], [5.0, 3.67, 1.6], [4.23, 2.83, 5.44], [5.2, 4.97, 4.25], [4.2, 1.0, 2.85], [2.38, 5.39, 5.47], [4.26, 0.29, 8.24]], "Si": [[7.71, 5.84, 2.03], [10.34, 2.96, 5.14], [10.55, 2.97, 0.08]], "Sn": [[0.48, 8.13, 2.4], [2.11, 3.98, 6.82], [2.83, 10.08, 3.63], [5.67, 10.53, 2.04], [5.08, 7.05, 3.8], [8.2, 8.96, 2.78], [2.49, 1.24, 9.14], [7.46, 1.1, 5.01], [6.28, 4.12, 5.7], [5.65, 0.74, 9.66], [8.35, 2.62, 8.12], [9.36, 7.56, 10.3], [4.64, 2.99, 3.47], [9.67, 5.32, 7.39], [4.19, 1.07, 6.39], [0.54, 7.97, 5.56], [6.61, 3.34, 0.33], [3.07, 8.78, 0.18], [8.56, 9.77, 7.65], [1.97, 5.11, 3.58], [1.06, 9.18, 8.4], [4.5, 5.67, 0.95], [6.73, 6.34, 8.01], [1.4, 5.69, 9.65]]}}, "density": {"method": "The volume that VASP's r²SCAN+rVV10 gave after the learned potential's quench.", "known_error": "It was 4% from the measured density (root mean square) in 45 oxide glasses and dense films.", "g_per_cm3": 5.63}, "thermal_conductivity": {"method": "Calculated by the harmonic theory of Allen and Feldman, in r²SCAN+rVV10 without spin, by our plane-wave PAW DFT code. That relaxed the cell's atoms again at its volume, to 0.003 eV/Å, and found its force constants by perturbation theory, at 500 eV and Γ. They were interpolated to 4×4×4 wavevectors, with the long-ranged forces of the Born charges. A mode's diffusivity sums its couplings to the others by the heat flux, and we gave that sum's delta function a Gaussian's standard deviation of 1.2 meV, which is four spacings of the lower half of the modes. The modes have Bose–Einstein statistics, and the structure is frozen at every temperature. Anharmonicity, the long free paths of sound waves, any electrons' heat and a film's interfaces are left out.", "known_error": "It usually reads low, and it failed its check on films. For about 55 bulk oxide glasses at room temperature, it gave a median 0.8 of the measured value, and 0.65 to 1.1 for eight in ten. About a quarter of those were measured as diffusivities, which we multiplied by our own heat capacities. For 19 oxide and nitride films the median was 0.8 too, but that range was 0.5 to 1.6, and it predicted the changes between one laboratory's films no better than assuming none. In–Zn and In–Ga–Zn oxides read 0.45 to 0.75, and no oxide of Hf or Zr could be checked. Other temperatures are nearly unchecked, and the cold values can be much lower still, as Si₃N₄'s was at 100 K.", "at_300_k_w_per_m_k": 0.81, "along_x_y_and_z_at_300_k_w_per_m_k": [0.764, 0.821, 0.844], "by_temperature_w_per_m_k": {"100 K": 0.42, "150 K": 0.576, "200 K": 0.684, "250 K": 0.758, "300 K": 0.81, "400 K": 0.872, "500 K": 0.907, "600 K": 0.927}}, "dielectric_response": {"method": "Perturbation theory in r²SCAN+rVV10 by our DFT code, on a shifted 2×2×2 mesh, with the ions' part from the harmonic modes at Γ. One soft mode can dominate that part in a cell.", "known_error": "These weren't themselves checked against measurements. In 356 oxide cells both constants were a median 2% above those of a method in VASP, whose static constant erred by about 25% against measured oxides. That one was 1.6 to 1.8 times too high for five of nine films with much La or Zr, and only 0.4 to 0.6 of the four highest measured constants, those of Nb₂O₅, SrTa₂O₆, LaLuO₃ and a bismuth borate.", "electronic_dielectric_constant": 3.8, "static_dielectric_constant": 11.9, "mean_born_charges_e": {"Mg": 2.15, "O": -1.99, "Si": 3.32, "Sn": 4.0}}, "run_times": ["r²SCAN+rVV10 relaxation, perturbation theory with a field and Allen–Feldman sums in our DFT code (99 atoms): 539 s on 16 vCPUs (AMD EPYC)."]}